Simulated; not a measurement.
{"formula": "Y3Al5O12", "space_group": "Ia-3d", "property": "point defect", "of": {"defect": "Cr on Al's site", "site": ["Al", "16a", 0, 0, 0]}, "method": {"name": "HSE06 supercell at one k-point, with the atoms relaxed from where r²SCAN left them after a search in PBEsol, and corrected for its size", "program": "VASP 6.6.1, with our DFT code for the band gap and the permittivities, and pydefect 0.10.1 for the correction", "known_error": "Twelve levels of V to Ni in five semiconductors, none an oxide or halide, lay 0.2 eV too near the valence band on average and up to 0.75; those tests had no relaxation in the hybrid. This method failed a later check on 3d metals on a host atom's site, though it would have passed without the cases in Ge. It missed 10 of 29 measured levels, and we allowed at most a fifth. With each missed one put at a band edge, it was off by 22% of the gap on average, and a guess of mid-gap by 22%. That leaves out 16 more, which it hadn't settled or hadn't been run for. Of the 14 in hosts other than Ge it missed 1, and was off by 9%, against that guess's 22%."}, "notes": ["Only the nearest neighbours are listed, so longer bonds may be left out. An element's sites are numbered in the order in which the structure lists them.", "The remaining notes are on the crystal's structure and ground state.", "The gap in r²SCAN is typically 20 to 30% too narrow, by our tests."], "caution": "Some of these results are doubtful; see the notes after them.", "structure": {"cell": {"a": 12.01}, "sites": [["Y", "24c", 0.125, 0, 0.25], ["Al", "16a", 0, 0, 0], ["Al", "24d", 0.375, 0, 0.25], ["O", "96h", 0.0307, 0.0504, 0.6489]], "relaxed_in": "r²SCAN", "starting_structure": "a measured one from the Crystallography Open Database"}, "values": {"host_band_gap_eV": 6.31, "stable_charges": [2, 1, 0, -1], "transition_levels": [{"charges": "+2/+1", "above_valence_band_eV": 0.19, "below_conduction_band_eV": 6.12}, {"charges": "+1/0", "above_valence_band_eV": 1.63, "below_conduction_band_eV": 4.67}, {"charges": "0/-1", "above_valence_band_eV": 5.77, "below_conduction_band_eV": 0.53}], "capture_of_a_carrier": {"charge_before": 1, "captures": "electron", "zero_phonon_line_eV": 4.67, "relaxation_energy_eV": 1.11, "mean_phonon_energy_meV": 88, "huang_rhys_factor": null, "classical_barrier_to_nonradiative_capture_eV": null, "emission_peak_if_radiative_eV": 3.56, "emission_width_at_300_K_eV": 0.76}}, "ground_state": {"method": "r²SCAN", "program": "our DFT code", "energy_above_hull_meV_per_atom": 0, "magnetic_order": "none"}, "notes_on_the_results": {"notes": ["Charges from +3 to −1 were calculated, in a supercell of 80 atoms whose images lie 10.4 Å apart. There, at one mean-value k-point, away from Γ, VASP relaxed 71 defect structures with PBEsol, and then, with r²SCAN, the best at each charge that the defect held. A relaxation stops, often at its first step in the second functional, once it is predicted to gain under 4 meV more in the first or 8 meV in the second, and that gain is counted. One that runs out of steps may have up to 50 meV left. The size correction (after Kumagai and Oba) uses a static permittivity of 11.1. Each of two sites of Al had its own search through the charges. The numbers here are for the site Al1, on which the defect costs least in r²SCAN, to within 0.05 eV, at a charge of 0.", "VASP then relaxed the perfect cell and five of the defect's structures in HSE06, on the same lattice. The perfect cell's atoms moved by up to 0.01 Å, which gained 0.02 eV, and the defect's structures were given the same moves beforehand. The valence-band top is the perfect cell's highest level, moved by r²SCAN's step from its k-point to the true top. The gap of 6.31 eV is HSE06's by our DFT code on r²SCAN's structure, plus the 0.05 eV by which relaxing widened it at the cell's k-point.", "With r²SCAN, VASP also ran the states that are stable or nearly so in a larger supercell, of 160 atoms whose images lie 12.0 Å apart, but not every run there finished and came to rest. So they all keep the first cell's energies.", "As the Fermi level rises through the gap, the defect's charge goes from +2 to +1, then 0, then −1. (+2/+1) lies 0.19 eV above the valence-band top and 6.12 eV below the conduction-band bottom. (+1/0) lies 1.63 eV above the valence-band top and 4.67 eV below the conduction-band bottom. (0/−1) lies 5.77 eV above the valence-band top and 0.53 eV below the conduction-band bottom.", "Counting from the valence-band top, the study from r²SCAN's energies, in HSE06's gap of 6.26 eV on r²SCAN's structure, has (+3/+2) at 0.05 eV; (+2/+1) at 0.91 eV; (+1/0) at 2.05 eV; (0/−1) at 6.09 eV. That study's figures are by VASP.", "At a charge of +2, with one unpaired electron and 88% of the atoms' spin on one Cr, it has 6 O at 1.85 Å, where Al had 6 O at 1.93 Å. At a charge of +1, with two unpaired electrons and 95% of the atoms' spin on one Cr, it has 6 O at 1.90 to 1.93 Å, where Al had 6 O at 1.93 Å. At a charge of 0, with three unpaired electrons and 99% of the atoms' spin on one Cr, it has 6 O at 1.98 Å, where Al had 6 O at 1.93 Å. At a charge of −1, with four unpaired electrons and 97% of the atoms' spin on one Cr, it has 6 O at 2.04 to 2.20 Å, where Al had 6 O at 1.93 Å.", "The defect's own relaxation in HSE06 gained 0.09 eV at +3, 0.03 eV at +2, 0.01 eV at +1, 0.01 eV at 0 and 0.03 eV at −1.", "At a charge of +1 the defect can capture an electron from the conduction-band bottom, which frees 4.67 eV. The atoms then move, by 1.3 amu^½ Å in mass-weighted distance, and give 1.11 eV to phonons, so the emission peaks at 3.56 eV. Of that relaxation, 0.42 eV is the correction for the cell's size, mostly for the ions' polarisation beyond it. The motion and its forces are only those within the cell. By the forces that set off that motion, the phonons' mean energy is 88 meV. That makes the band 0.74 eV wide at half its height in the cold, and 0.76 eV at 300 K. The classical barrier to capture and the Huang–Rhys factor are too sensitive to the small forces that were left on the initial structure to be given. Any error in HSE06's gap passes into these energies. Stiff modes rule the phonons' mean energy, so a Huang–Rhys factor made from it would be a lower bound. This isn't the light of a transition within Cr's own d or f shells, which wasn't calculated. In our one test, HSE06 put the emission of C in GaN 0.6 eV too low.", "At a charge of +1 and −1 at least one starting structure didn't settle, or rearranged the whole cell, and is left out. Where Cr has a partly filled d or f shell, its levels are less sure, since its starting structures and spins come from semilocal functionals, and a hybrid too can misplace such a shell. That near the valence-band top, and at so high a charge, (+2/+1) may not lie in the gap at all, given the error of the correction for the cell's size.", "The levels on the other site are only for information, and are from r²SCAN's energies, counted from HSE06's valence-band top. On Al2 it costs 1.09 eV more in mid-gap, and has (+3/+2) at 1.04 eV; (+2/+1) at 1.82 eV; (+1/0) at 3.60 eV; (0/−1) at 4.88 eV; (−1/−2) at 6.00 eV.", "In the study in r²SCAN, the last electron at a charge of −1 is bound hardly more deeply, if at all, than one that traps itself in the perfect crystal, which gains perhaps 0.25 eV with its self-interaction avoided. So it may belong or pass to the host, and that charge may not be stable. HSE06 often makes so wide a gap too narrow, by a few tenths of an eV or, in the widest, by over 2 eV, so levels may lie further from one edge or both than is given, and one just inside the true gap may be missed.", "At least one of VASP's SCFs in the hybrid diverged. Our script discards such an SCF and tries again, with gentler mixing or else by direct minimisation (ALGO = All), which the inputs here may not show. A retry can fail too, or end in an electronic state that isn't the lowest."]}, "run_times": {"this_property": ["Our DFT code, r²SCAN single point (80 atoms, 3×3×3 k-mesh): 9 s on 16 vCPUs (AMD EPYC).", "Our DFT code, HSE06 single point with band energies (80 atoms, 2×2×2 k-mesh, bands at 1 k-point): 2.5 min on 32 vCPUs (AMD EPYC).", "Our DFT code, r²SCAN single point with band energies (80 atoms, 3×3×3 k-mesh, bands at 4 k-points): 14 s on 16 vCPUs (AMD EPYC).", "Our DFT code, r²SCAN DFPT Γ-point phonons, permittivity and Born charges with their ground state (80 atoms, 3×3×3 k-mesh, further k-points of its own for the field's response): 4.8 min on 16 vCPUs (AMD EPYC).", "pydefect, finite-size charge corrections, 69 runs: 1 to 3 s each on 4 vCPUs, summing to 2.6 min.", "Its runs, timed or not, include those on the perfect crystal, and the semilocal search for the defect's structures."]}}